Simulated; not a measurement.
{"formula": "Ca3MgCu", "space_group": "P2_1/m", "property": "relaxed structure and formation energy", "method": {"name": "r²SCAN", "program": "dft", "known_error": "On alloys and other crystals with few anions or none in our tests, it missed measured formation enthalpies by 0.05 eV per atom and volumes by 1.5% on average. Its competing phases and elements may have used any of our builds. Put on one zero, their energies agreed within 0.13 meV per atom in nine of ten, but about one magnetic run in fifty ended in another state."}, "notes": ["A learned potential took the relaxation's first steps, and DFT finished it. No distortion of lower symmetry was looked for, except any that an order of spins or orbitals brings, so the crystal may be unstable against one.", "The hull is built from a list of measured and predicted phases of these elements, in the same method. Most of those were relaxed by a learned potential and then loosely by DFT, which in a few left the potential's cell as it was.", "In our tests the cohesive energies of 22 transition metals missed by 0.4 eV per atom on average, and a compound carries its elements' errors in proportion.", "The states at the Fermi level are averaged over about 0.1 eV.", "A label such as Ca1 counts that element's sites, in the structure's order.", "The formation energy is relative to fcc Ca, hcp Mg and fcc Cu.", "Our list of phases has no other structure of this formula, so none was compared."], "structure": {"cell": {"a": 8.784, "b": 4.236, "c": 9.01, "beta": 111.4}, "sites": [["Ca", "2e", 0.0485, 0.25, 0.2266], ["Ca", "2e", 0.3153, 0.25, 0.9133], ["Ca", "2e", 0.6789, 0.25, 0.4226], ["Mg", "2e", 0.6503, 0.25, 0.792], ["Cu", "2e", 0.0506, 0.25, 0.5686]], "relaxed_in": "r²SCAN", "before_relaxation": {"source": "a calculated one from the Alexandria database", "space_group": "P2_1/m", "cell": {"a": 8.827, "b": 4.166, "c": 9.027, "beta": 109.55}, "sites": [["Ca", "2e", 0.0522, 0.25, 0.2256], ["Ca", "2e", 0.3136, 0.25, 0.9186], ["Ca", "2e", 0.6845, 0.25, 0.4232], ["Mg", "2e", 0.6364, 0.25, 0.7814], ["Cu", "2e", 0.0552, 0.25, 0.5751]]}}, "values": {"formation_energy_eV_per_atom": -0.027, "energy_above_hull_meV_per_atom": 63, "cohesive_energy_eV_per_atom": 2.4, "band_gap_eV": 0.0, "states_at_fermi_level_per_eV_per_atom": 0.79, "unenhanced_sommerfeld_coefficient_mJ_per_K2_per_mol_of_atoms": 1.86, "density_g_per_cm3": 2.21, "volume_Å3_per_atom": 31.22, "magnetic_order": "none", "dimensions_of_bonding": 3, "is_polar": false, "nearest_neighbours_Å": {"Cu–Cu": 2.45, "Ca–Cu": 3.04, "Ca–Mg": 3.32}, "neighbours": {"Ca1": "3 Cu (1 at 3.07 and 2 at 3.13 Å), 2 Mg at 3.44 Å and 4 Ca (2 at 3.65 and 2 at 3.83 Å)", "Ca2": "1 Cu at 3.13 Å, 3 Mg (2 at 3.32 and 1 at 3.49 Å) and 6 Ca (2 at 3.65 and 4 at 3.71 Å)", "Ca3": "3 Cu (1 at 3.04 and 2 at 3.16 Å), 3 Mg (1 at 3.43 and 2 at 3.54 Å) and 4 Ca (2 at 3.71 and 2 at 3.83 Å)", "Mg": "8 Ca at 3.32 to 3.54 Å", "Cu": "2 Cu at 2.45 Å (120° apart) and 7 Ca at 3.04 to 3.16 Å"}, "lowest_mixture_of_other_formulas": [{"formula": "Ca2Cu", "space_group": "Pnma", "share_of_atoms": 0.6, "formation_energy_eV_per_atom": -0.084, "structure_is_from": "the Materials Project"}, {"formula": "CaMg2", "space_group": "P6_3/mmc", "share_of_atoms": 0.3, "formation_energy_eV_per_atom": -0.131, "structure_is_from": "the Materials Project"}, {"formula": "Ca", "share_of_atoms": 0.1}], "energy_above_that_mixture_meV_per_atom": 63}, "notes_on_the_results": {"notes": ["No lower state came from starting with parallel or opposed spins. The relaxation ended with a net 0.14 μB in its cell of 10 atoms, which counts as only a trace, so the final run had no spin."]}, "run_times": {"relaxation_and_ground_state": ["The learned potential PET-MAD, first guess at the structure, which DFT may not use (10 atoms): 12 s on 4 vCPUs (AMD EPYC).", "r²SCAN single point, 2 runs (10 atoms): 16 s (120 k-points, light settings) and 42 s (32 k-points, spin-polarised) on 4 vCPUs (AMD EPYC).", "r²SCAN single point, 9 runs (10 atoms): from 10 s (300 k-points) to 34 s (120 k-points, spin-polarised, light settings) on 16 vCPUs (AMD EPYC), summing to 3.2 min.", "r²SCAN relaxation (10 atoms, 120 k-points, spin-polarised, 6 steps): 74 s on 16 vCPUs (AMD EPYC).", "r²SCAN single point with band energies (10 atoms, 144 k-points, bands at 216 k-points): 11 s on 16 vCPUs (AMD EPYC).", "Together these used 79 vCPU-minutes."]}}